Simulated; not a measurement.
{"formula": "Pd6AuSn2", "space_group": "C2/m", "property": "Bader charges", "method": {"name": "r²SCAN, with Bader's analysis of the density", "program": "our DFT code", "known_error": "In our tests on over 100 crystals, our DFT code's and VASP's mean charges of an element differed by 0.01 e in the median, and by about 0.3 e at most, in perchlorates, where our DFT code's match a calculation with all the electrons."}, "notes": ["Sites are numbered by element in the order of the structure's list, and are given only where an element's atoms differ by 0.05 e or more.", "A Bader charge is not an oxidation state: in a salt it's usually smaller, and in an alloy it also counts how the atoms share the space.", "Our own script averages the atoms' charges, and gives any maximum of the density on a bond between two like atoms of a non-metal or metalloid to those atoms.", "Electrons between the atoms, as in an electride, count as an atom's unless the density has a maximum there.", "The values leave out spin–orbit coupling."], "values": {"mean_charges_e": {"Pd": -0.23, "Au": -0.26, "Sn": 0.83}, "charges_of_unlike_sites_e": {"Pd1": -0.26, "Pd2": -0.21, "Pd3": -0.23}, "mean_basin_volumes_Å3": {"Pd": 16.2, "Au": 17.8, "Sn": 15.9}}, "structure": {"cell": {"a": 7.615, "b": 4.635, "c": 8.349, "beta": 94.33}, "sites": [["Pd", "4i", 0.0011, 0, 0.3292], ["Pd", "4i", 0.3305, 0, 0.5529], ["Pd", "4i", 0.3331, 0, 0.8922], ["Au", "2a", 0, 0, 0], ["Sn", "4i", 0.3383, 0, 0.2365]], "relaxed_in": "r²SCAN", "starting_structure": "a calculated one from the Alexandria database"}, "ground_state": {"method": "r²SCAN", "program": "our DFT code", "energy_above_hull_meV_per_atom": 58, "magnetic_order": "none"}, "run_times": {"this_property": ["Our DFT code, r²SCAN single point with Bader charges (9 atoms, 605 k-points): 15 s on 16 vCPUs (AMD EPYC)."]}}